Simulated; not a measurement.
{"formula": "C12H38CuN16O12", "space_group": "P-1", "property": "band gap", "method": {"name": "HSE06, without phonons or spin–orbit coupling", "program": "dft", "known_error": "In our tests on nine magnetic oxides of copper, HSE06's gap was always wider than the measured one, by 1.4 eV on average."}, "notes": ["Excitations within a partly filled d shell can absorb light far below this gap.", "Coordinates of k are in the reciprocal axes of the conventional cell.", "The remaining notes are on the crystal's structure and ground state.", "r²SCAN+rVV10 can choose the wrong magnetic order, or give one to a crystal that really has none."], "caution": "The crystal's structure or ground state is in some doubt; see the notes after the results.", "structure": {"cell": {"a": 7.567, "b": 8.659, "c": 10.638, "alpha": 91.29, "beta": 104.34, "gamma": 105.17}, "sites": [["Cu", "1a", 0, 0, 0], ["C", "2i", 0.0717, 0.46, 0.5336], ["C", "2i", 0.1652, 0.4971, 0.2323], ["C", "2i", 0.2222, 0.843, 0.907], ["C", "2i", 0.2572, 0.3826, 0.9406], ["C", "2i", 0.2967, 0.8642, 0.0512], ["C", "2i", 0.4448, 0.046, 0.5257], ["O", "2i", 0.0077, 0.1147, 0.2653], ["O", "2i", 0.2334, 0.0698, 0.6315], ["O", "2i", 0.2578, 0.9486, 0.2434], ["O", "2i", 0.2667, 0.3775, 0.2588], ["O", "2i", 0.3132, 0.2741, 0.032], ["O", "2i", 0.3651, 0.4614, 0.6383], ["N", "2i", 0.0162, 0.3029, 0.5493], ["N", "2i", 0.0781, 0.9018, 0.8652], ["N", "2i", 0.1877, 0.9141, 0.1104], ["N", "2i", 0.2439, 0.5525, 0.5764], ["N", "2i", 0.2988, 0.768, 0.832], ["N", "2i", 0.3197, 0.9646, 0.5811], ["N", "2i", 0.4601, 0.8332, 0.1101], ["N", "2i", 0.4791, 0.2038, 0.5118], ["H", "2i", 0.0301, 0.4583, 0.2574], ["H", "2i", 0.1155, 0.7655, 0.4995], ["H", "2i", 0.1028, 0.3586, 0.9119], ["H", "2i", 0.1164, 0.2441, 0.5789], ["H", "2i", 0.1348, -0.0049, 0.6666], ["H", "2i", 0.1682, 1.0042, 0.2665], ["H", "2i", 0.1786, 0.2787, 0.2789], ["H", "2i", 0.1374, 0.5161, 0.1288], ["H", "2i", 0.2493, 0.6102, 0.2896], ["H", "2i", 0.2659, 0.7761, 0.7344], ["H", "2i", 0.3043, 0.3648, 0.8537], ["H", "2i", 0.2941, 0.3065, 0.1163], ["H", "2i", 0.3224, 0.5073, 0.9819], ["H", "2i", 0.4201, 0.7379, 0.8714], ["H", "2i", 0.4136, 0.2702, 0.5537], ["H", "2i", 0.4101, 0.7373, 0.5227], ["H", "2i", 0.4924, 0.5378, 0.6636], ["H", "2i", 0.452, 0.1855, 0.9432], ["H", "2i", 0.5186, 0.867, 0.2066]], "relaxed_in": "r²SCAN+rVV10", "starting_structure": "a measured one from the Crystallography Open Database"}, "values": {"band_gap_eV": 3.39, "gap_type": "direct", "valence_top_at": "zone-boundary point k = (0.5, 0, −0.5)", "conduction_bottom_at": "zone-boundary point k = (0.5, 0, −0.5)", "least_direct_gap_eV": 3.39, "sizes_of_the_largest_moments_within_atomic_spheres_μB": {"Cu": 0.67}}, "ground_state": {"method": "r²SCAN+rVV10", "program": "dft", "energy_above_hull_meV_per_atom": 314, "band_gap_eV": 1.5, "magnetic_order": "ferromagnetic", "kind_of_order_is_decided_in_this_method": false}, "notes_on_the_results": {"notes": ["Both edges belong to the minority spin.", "The remaining notes are on the crystal's structure and ground state.", "The magnetic order is undecided, since the lowest states are too close to rank with confidence. The spins lie 7.6 Å or more apart and hardly couple, so they would be paramagnetic at all but the lowest temperatures."]}, "run_times": {"this_property": ["HSE06 single point with band energies (79 atoms, 12 k-points, bands at 7 k-points, spin-polarised): 2.0 min on 32 vCPUs (Intel Xeon)."]}}